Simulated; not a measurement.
{"formula": "Sc5CoAu2", "space_group": "Pbam", "property": "plasma frequency and Fermi velocity", "method": {"name": "r²SCAN", "program": "The DFT code and BoltzTraP2 26.3.1", "known_error": "In our tests on 28 metals, its plasma frequencies missed the measured ones by 13% in the median and were mostly too high, most of all in the magnets Fe and FeSn, at 1.7 and 2.6 times the measured."}, "notes": ["BoltzTraP2 interpolated the bands from 2048 irreducible k-points. The sums over the Fermi surface are at 300 K, without spin–orbit coupling. The plasma frequency is Drude's, unscreened. All electrons are taken to have one mean free path λ, which isn't calculated. Correlations that make electrons heavier are left out.", "The remaining notes are on the crystal's structure and ground state.", "r²SCAN puts the magnetic metals Cr, Fe and Co too low in energy beside many of their compounds, so one that has been made can seem unstable, most of all where that element is among its competing phases."], "values": {"plasma_frequency_eV": 2.19, "rms_fermi_velocity_1e5_m_per_s": 2.53, "resistivity_times_mean_free_path_1e-16_ohm_m2": 29.5, "lowest_plasma_frequency_eV": 1.58, "highest_plasma_frequency_eV": 2.7, "resistivity_times_mean_free_path_along_best_axis_1e-16_ohm_m2": 25.7, "resistivity_times_mean_free_path_along_worst_axis_1e-16_ohm_m2": 39.1}, "structure": {"cell": {"a": 6.634, "b": 10.607, "c": 4.515}, "sites": [["Sc", "2a", 0, 0, 0], ["Sc", "4g", 0.1378, 0.2989, 0], ["Sc", "4h", 0.1805, 0.5836, 0.5], ["Co", "2c", 0, 0.5, 0], ["Au", "4h", 0.082, 0.8424, 0.5]], "relaxed_in": "r²SCAN", "starting_structure": "a calculated one from the Alexandria database"}, "ground_state": {"method": "r²SCAN", "program": "dft", "energy_above_hull_meV_per_atom": 71, "magnetic_order": "none"}, "notes_on_the_results": {"notes": ["The plasma frequency is 2.70 eV along c, 2.15 along a and 1.58 along b, with a root mean square of 2.19. On their own k-mesh, these sums have 0.57 states per eV and atom at the Fermi level.", "The resistivity times λ is 25.7 × 10⁻¹⁶ Ω m² along c, 26.8 along a and 39.1 along b, with a harmonic mean of 29.5."]}, "run_times": {"this_property": ["r²SCAN single point with band energies, 10 runs (16 atoms, 140 k-points): from 10 s (bands at 54 k-points) to 81 s (bands at 308 k-points) on 16 vCPUs, summing to 6.8 min.", "BoltzTraP2, band interpolation and Boltzmann transport, 5 runs (16 atoms, 10 bands): from 3 s (54 irreducible k-points) to 23 s (2,048 irreducible k-points) on 4 vCPUs (Intel Xeon), summing to 37 s.", "Together these used 1.9 vCPU-hours."]}}